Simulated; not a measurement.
{"formula": "C5H8N4OS", "space_group": "P2_1/c", "property": "spin–orbit splittings at the band edges", "method": {"name": "r²SCAN with spin–orbit coupling", "program": "dft", "known_error": "In our tests on 11 semiconductors with no atom heavier than tellurium, r²SCAN's split-off energies were typically 5% under the measured ones (in Carrier and Wei, arXiv:cond-mat/0403409), while its gaps are usually too narrow, and its spin splittings have had only one test against measurement (Sakano et al., arXiv:1205.3005)."}, "notes": ["The bands, and so the gap, were made self-consistent with spin–orbit coupling, with no atom moved.", "The crystal has an inversion, which with time reversal keeps every level twofold, so no band's spins are split.", "Coordinates of k are in the reciprocal axes of the conventional cell.", "The remaining notes are on the crystal's structure and ground state.", "In a crystal of molecules, the gap in r²SCAN+rVV10 was typically 35 to 45% narrower than by G₀W₀ in our tests."], "values": {"r²SCAN_gap_without_the_coupling_eV": 3.65, "r²SCAN_gap_with_the_coupling_eV": 3.65, "valence_top_at": "zone-boundary point k = (0.5, 0, 0)", "conduction_bottom_at": "near k = (0.44, 0, −0.21)", "valence_spin_splitting_meV": 0, "valence_spin_splitting_coefficient_α_eV_Å": 0, "conduction_spin_splitting_meV": 0, "conduction_spin_splitting_coefficient_α_eV_Å": 0}, "structure": {"cell": {"a": 4.956, "b": 18.639, "c": 7.928, "beta": 90.74}, "sites": [["C", "4e", 0.084, 0.1629, 0.3755], ["C", "4e", 0.0536, 0.6265, 0.4108], ["C", "4e", 0.0962, 0.6806, 0.2715], ["C", "4e", 0.2403, 0.0868, 0.5689], ["C", "4e", 0.2652, 0.2079, 0.4501], ["H", "4e", 0.0468, 0.7339, 0.3201], ["H", "4e", 0.0951, 0.5562, 0.673], ["H", "4e", 0.1679, 0.5183, 0.1237], ["H", "4e", 0.2305, 0.4947, 0.555], ["H", "4e", 0.3077, 0.2368, 0.9204], ["H", "4e", 0.308, 0.6807, 0.2336], ["H", "4e", 0.4226, 0.0257, 0.7476], ["H", "4e", 0.4653, 0.6102, 0.4398], ["O", "4e", 0.1737, 0.1121, 0.0346], ["N", "4e", 0.0702, 0.0948, 0.4416], ["N", "4e", 0.2649, 0.0276, 0.6636], ["N", "4e", 0.2633, 0.5447, 0.6048], ["N", "4e", 0.2753, 0.5943, 0.4711], ["S", "4e", 0.4306, 0.164, 0.614]], "relaxed_in": "r²SCAN+rVV10", "starting_structure": "a measured one from the Crystallography Open Database"}, "ground_state": {"method": "r²SCAN+rVV10", "program": "dft", "energy_above_hull_meV_per_atom": 186, "magnetic_order": "none"}, "notes_on_the_results": {"notes": ["Without the coupling, neither edge is a threefold level that lies clear of the other bands, so no split-off energy is given.", "The remaining notes are on the crystal's structure and ground state.", "Its volume ends 6% smaller than in the measured structure from which it began. The calculation leaves out thermal and zero-point expansion."]}, "run_times": {"this_property": ["r²SCAN single point, 2 runs (76 atoms): 17 s (18 k-points) and 36 s (64 k-points) on 16 vCPUs (Intel Xeon).", "r²SCAN single point with band energies, 3 runs (76 atoms, 18 k-points): from 16 s (bands at 27 k-points) to 28 s (bands at 52 k-points) on 16 vCPUs, summing to 69 s.", "r²SCAN+SOC single point with band energies (76 atoms, 18 k-points, with a search for the band edges over many further k-points): 42 s on 16 vCPUs (AMD EPYC).", "Together these used 44 vCPU-minutes."]}}